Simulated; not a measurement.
{"formula": "Ba8PdAu2Zn", "space_group": "P2/m", "property": "magnetic ground state among collinear orders", "method": {"name": "r²SCAN", "program": "dft", "known_error": "On metals with no moment on V to Ni or in an f shell in our tests, it told rightly whether a magnet has a net moment or is an antiferromagnet in 4 of 7, gave moments to 7 of 18 that have no magnetic order, and made weak magnets' moments several times too large. Its competing phases and elements may have used any of our builds. Put on one zero, their energies agreed within 0.13 meV per atom in nine of ten, but about one magnetic run in fifty ended in another state."}, "notes": ["The moments are spins alone, and a site's is that within a sphere whose radius is about 0.4 of its atom's shortest bond.", "The values with spin–orbit coupling rest on a further run, with no atom moved and the spins started along c. All the others leave it out.", "r²SCAN can give a metal moments that are too large, or that the real one lacks, and can choose the wrong order."], "caution": "Some of these results are doubtful; see the notes after them.", "values": {"magnetic_order": "antiferromagnetic", "kind_of_order_is_decided_in_this_method": true, "net_moment_μB_per_formula_unit": 0.0, "site_moments_μB": {"Zn": [0.17, -0.17]}, "with_spin_orbit": {"sizes_of_spin_moments_μB": {"Zn": 0.21}}, "without_it_on_the_same_k_points": {"sizes_of_spin_moments_μB": {"Zn": 0.21}}, "list_of_orders": [{"order": "the ground state's order (spins opposed in none of the Zn–Zn pairs at 7.70 Å, all at 7.85 Å and none at 9.76 Å)", "energy_meV_per_magnetic_atom": -11.1}, {"order": "parallel spins", "energy_meV_per_magnetic_atom": 0}, {"order": "spins opposed in all of the Zn–Zn pairs at 7.70 Å, none at 7.85 Å and all at 9.76 Å", "energy_meV_per_magnetic_atom": 4.7}, {"order": "spins opposed in none of the Zn–Zn pairs at 7.70 Å, all at 7.85 Å and all at 9.76 Å", "energy_meV_per_magnetic_atom": 6.6}]}, "structure": {"cell": {"a": 7.707, "b": 9.752, "c": 7.857, "beta": 90.7}, "sites": [["Ba", "2m", 0.2766, 0, 0.6888], ["Ba", "2n", 0.2854, 0.5, 0.6773], ["Ba", "4o", 0.2169, 0.2354, 0.1806], ["Pd", "1a", 0, 0, 0], ["Au", "2l", 0.5, 0.2472, 0.5], ["Zn", "1b", 0, 0.5, 0]], "relaxed_in": "r²SCAN", "starting_structure": "a calculated one from the Alexandria database"}, "ground_state": {"method": "r²SCAN", "program": "dft", "energy_above_hull_meV_per_atom": 40}, "notes_on_the_results": {"notes": ["By their coarse meshes of k-points, the list's energies can be several meV off.", "Spins are parallel out to 7.71 Å, and opposed in all of the Zn–Zn pairs at 7.86 Å and in none at 9.75 Å. The spins form alternating (001) layers, 7.9 Å apart.", "This is the lowest state found from nine collinear starts. The list's distances and energies, per Zn, are from rougher runs with fewer k-points, on the structure relaxed from parallel spins. With the two compared states relaxed and with the full k-points, this state lies 6.5 meV per Zn below parallel spins. The list leaves out the state without moments, which lies at +18.6."]}}